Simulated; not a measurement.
{"formula": "Ba3Gd2O5Br2", "space_group": "I4/mmm", "property": "band gap", "method": {"name": "HSE06, without phonons or spin–orbit coupling", "program": "dft", "known_error": "In our tests on crystals other than halides to which it gave 4 to 6 eV, HSE06 missed 14 measured band gaps by 0.4 eV on average, nearly always too narrow, and 28 edges of absorption by as much, either way."}, "notes": ["Whether the gap is direct is judged in the zone of the magnetic cell, which is twice as large as the crystal's primitive cell and folds its bands.", "HSE06 with spin–orbit coupling isn't set up here for magnets.", "The remaining notes are on the crystal's structure and ground state.", "r²SCAN can choose the wrong magnetic order, or give one to a crystal that really has none."], "values": {"band_gap_eV": 4.85, "gap_type": "indirect, but nearly direct", "least_direct_gap_eV": 4.87, "band_gap_with_spin_orbit_eV": null}, "structure": {"cell": {"a": 4.494, "c": 25.901}, "sites": [["Ba", "2a", 0, 0, 0], ["Ba", "4e", 0, 0, 0.1564], ["Gd", "4e", 0, 0, 0.4166], ["O", "2b", 0, 0, 0.5], ["O", "8g", 0, 0.5, 0.0943], ["Br", "4e", 0, 0, 0.2944]], "relaxed_in": "r²SCAN", "starting_structure": "a calculated one, made by putting other elements into a structure from the Materials Project or the Crystallography Open Database and relaxing it with the learned potential PET-OMat"}, "ground_state": {"method": "r²SCAN", "program": "dft", "energy_above_hull_meV_per_atom": 24, "band_gap_eV": 3.79, "magnetic_order": "antiferromagnetic"}, "run_times": {"this_property": ["HSE06 single point with band energies (24 atoms, 15 k-points, bands at 5 k-points, spin-polarised): 2.2 min on 16 vCPUs (Intel Xeon)."]}}